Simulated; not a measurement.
{"formula": "CaMg2N2", "space_group": "P-3m1", "property": "point defect", "of": {"defect": "O on N's site"}, "method": {"name": "r²SCAN supercell at one k-point, searched from several starting structures in PBEsol, relaxed in VASP, given its energies by single points in our DFT code, corrected for its size, and set against HSE06's band edges", "program": "VASP 6.6.1 for the supercells' structures, with our DFT code for their energies, our DFT code for the band edges and the permittivity, and pydefect 0.10.1 for the correction", "known_error": "Twenty donors' levels were 0.15 eV from measured ones on average, but the seven deeper than 0.1 eV were 0.4 off and the worst 1.4; formation energies were 0.5 eV off for Schottky and Frenkel pairs, nearly all in halides, and a like calculation of neutral oxygen vacancies was 0.8 eV off. All those tests but the oxygen vacancies' had VASP's energies for the supercells, and not our DFT code's. The cells weren't relaxed again in our DFT code, which would usually change the energies only slightly."}, "notes": ["Charges from +1 to −1 were calculated, in a supercell of 90 atoms whose images lie 10.6 Å apart. There, at one mean-value k-point, away from Γ, VASP relaxed eleven defect structures with PBEsol, and then, with r²SCAN, the best at each charge that the defect held. A relaxation stops, often at its first step in the second functional, once it is predicted to gain under 4 meV more in the first or 8 meV in the second, and that gain is counted. One that runs out of steps may have up to 50 meV left. The size correction (after Kumagai and Oba) uses a static permittivity of 13 to 21 by axis.", "Aligned by the mean electrostatic potential, HSE06's valence-band top lies 0.53 eV below r²SCAN's, and its conduction-band bottom 0.04 eV below r²SCAN's, whose gap is 2.77 eV with the supercell's settings. Unless it is said below, a deep level stays put while those edges move, so its depth changes by that edge's shift.", "The remaining notes are on the crystal's structure and ground state.", "The gap in r²SCAN is typically 20 to 30% too narrow, by our tests."], "caution": "Some of these results are doubtful; see the notes after them.", "values": {"host_band_gap_eV": 3.25, "stable_charges": [1, 0], "transition_levels": [{"charges": "+1/0", "above_valence_band_eV": 3.24, "below_conduction_band_eV": 0.02, "kind": "shallow donor"}], "formation_energy_with_fermi_level_at_valence_band_top_eV": {"+1": -1.09, "0": 2.15, "-1": 5.88}, "formation_energy_with_fermi_level_in_mid_gap_eV": 0.53, "growth_for_these_energies": {"favours_the_defect": "most", "chemical_potentials_from_elements_at_0_K_eV": {"O": -6.11, "N": -2.25}, "in_equilibrium_with": ["solid Mg₃N₂ from the Materials Project", "solid CaMg₂ from the Materials Project", "solid CaO from the Materials Project"]}}, "structure": {"cell": {"a": 3.53, "c": 6.056}, "sites": [["Ca", "1a", 0, 0, 0], ["Mg", "2d", "1/3", "2/3", 0.3598], ["N", "2d", "1/3", "2/3", 0.7331]], "relaxed_in": "r²SCAN", "starting_structure": "a calculated one from the Materials Project"}, "ground_state": {"method": "r²SCAN", "program": "our DFT code", "energy_above_hull_meV_per_atom": 0, "magnetic_order": "none"}, "notes_on_the_results": {"notes": ["The formation energies and levels are from single points in our DFT code with r²SCAN, at the same k-point, on the structures that VASP relaxed: the perfect cell's and the defect's at charges of +1 and −1. The elements' energies are our DFT code's too, as the chemical potentials are. The structures, the spins, the orbitals that decide which states count and the band masses are VASP's. So are r²SCAN's own gap and band edges above.", "The level (+1/0) is shallow: no deeper state of its electron was found by a search that began in PBEsol, and a hydrogen-like model with a calculated band mass of 0.25 free-electron masses binds it by roughly 0.015 eV. No negative state was found to be stable in the gap (though the crossing (+1/−1) lies only 0.23 eV inside the conduction band).", "At a charge of +1, it has 4 Mg at 2.11 to 2.19 Å and 3 Ca at 2.77 Å, where N had 4 Mg at 2.11 to 2.26 Å and 3 Ca at 2.60 Å.", "At a charge of −1 it or the atoms near it can rearrange, but the best such structure that was found misses being stable by 0.48 eV where it comes nearest: it has 3 Mg at 2.23 Å and 3 Ca at 2.30 Å, where N had 4 Mg at 2.11 to 2.26 Å and 3 Ca at 2.60 Å (of which 1 Mg is now 3.36 Å away), and lies 0.8 Å off the site.", "N₂ and O₂ are taken as no richer than at 1000 K and 1 bar, and all else is at 0 K. With the Fermi level less than 1.09 eV above the valence-band top its energy is below zero, so it would form until it had pushed the Fermi level back.", "Only the nearest neighbours are listed, so longer bonds may be left out. HSE06 often makes so wide a gap too narrow, by a few tenths of an eV or, in the widest, by over 2 eV, so levels may lie further from one edge or both than is given, and one just inside the true gap may be missed. The edges' error also passes into the formation energies of charged states, and of those with a shallow or localised carrier."]}, "run_times": {"this_property": ["Our DFT code, r²SCAN single point (5 atoms, 196 k-points): 4 s on 4 vCPUs (AMD EPYC).", "Our DFT code, HSE06 single point with band energies (5 atoms, 196 k-points, bands at 2 k-points): 14 s on 16 vCPUs (AMD EPYC).", "Our DFT code, r²SCAN single point with band energies (5 atoms, 320 k-points, bands at 4 k-points): 5 s on 4 vCPUs (AMD EPYC).", "Our DFT code, r²SCAN DFPT Γ-point phonons, permittivity and Born charges with their ground state (5 atoms, 288 k-points, further k-points of its own for the field's response): 13 s on 16 vCPUs (AMD EPYC).", "pydefect, finite-size charge corrections, 11 runs: 2 to 3 s each on 4 vCPUs (AMD EPYC), summing to 29 s.", "Our DFT code, r²SCAN single point, 3 runs (90 atoms, 1 k-point): from 73 s (charged cell) to 75 s on 4 vCPUs (Intel Xeon), summing to 3.7 min.", "Its runs, timed or not, include those on the perfect crystal, and any on an element, but not those behind its hull of competing phases."]}}